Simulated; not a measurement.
{"formula": "CsBiCdCl6", "space_group": "P312", "property": "Bader charges", "method": {"name": "r²SCAN+rVV10, with Bader's analysis of the density", "program": "our DFT code", "known_error": "In our tests on over 100 crystals, our DFT code's and VASP's mean charges of an element differed by 0.01 e in the median, and by about 0.3 e at most, in perchlorates, where our DFT code's match a calculation with all the electrons."}, "notes": ["A Bader charge is not an oxidation state: in a salt it's usually smaller, and in an alloy it also counts how the atoms share the space.", "Our own script averages the atoms' charges, and gives any maximum of the density on a bond between two like atoms of a non-metal or metalloid to those atoms.", "The values leave out spin–orbit coupling.", "The remaining notes are on the crystal's structure and ground state.", "Without spin–orbit coupling, the gap in r²SCAN+rVV10 of a compound of Pb, Bi or Po can be far wider than the real one, as it is in PbTe and Bi₂Te₃.", "With spin–orbit coupling a gap in r²SCAN+rVV10 is usually too narrow, so it needn't be nearer the real one than the gap without."], "values": {"mean_charges_e": {"Cs": 0.9, "Bi": 1.77, "Cd": 1.23, "Cl": -0.65}, "mean_basin_volumes_Å3": {"Cs": 39.5, "Bi": 20.4, "Cd": 15.9, "Cl": 34.3}}, "structure": {"cell": {"a": 6.95, "c": 7.555}, "sites": [["Cs", "1a", 0, 0, 0], ["Bi", "1d", "1/3", "2/3", 0.5], ["Cd", "1f", "2/3", "1/3", 0.5], ["Cl", "6l", 0.3797, 0.0094, 0.7046]], "relaxed_in": "r²SCAN+rVV10", "starting_structure": "a calculated one from the Alexandria database"}, "ground_state": {"method": "r²SCAN+rVV10", "program": "our DFT code", "energy_above_hull_meV_per_atom": 36, "magnetic_order": "none"}, "notes_on_the_results": {"notes": ["The basins leave out 11% of the cell, where the density is under 0.001 electrons per bohr³."]}, "run_times": {"this_property": ["Our DFT code, r²SCAN+rVV10 single point with Bader charges (9 atoms, 150 k-points): 37 s on 4 vCPUs (Intel Xeon)."]}}